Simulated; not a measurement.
{"formula": "Li2O", "space_group": "Pnma", "property": "large polarons", "method": {"name": "r²SCAN, by Fröhlich's model and Feynman's solution of it, from the band masses, the Born charges and the vibrations at Γ", "program": "dft", "known_error": "In our tests on six simple semiconductors and halides, the electrons' coupling lay within 20% of the value that follows from measurements in five (listed by Devreese, arXiv:cond-mat/0004497) and was half of it in CuCl (whose measured phonon we took from memory), and holes, edges of d or f bands and compounds of Pb, Bi or Po weren't tested."}, "notes": ["Masses are in electron masses, at the polar phonons' energy from each band edge, and α is the Fröhlich coupling. The model leaves out short-range forces, which can trap a carrier whatever its α.", "The remaining notes are on the crystal's structure and ground state.", "The gap in r²SCAN is typically 20 to 30% too narrow, by our tests."], "values": {"electron_frohlich_coupling": 3.23, "electron_polaron_binding_meV": 272, "electron_polaron_mass_m_e": 1.7, "hole_frohlich_coupling": null, "hole_polaron_binding_meV": null, "hole_polaron_mass_m_e": null, "mean_longitudinal_polar_phonon_meV": 81}, "structure": {"cell": {"a": 5.054, "b": 3.09, "c": 5.814}, "sites": [["Li", "4c", 0.0108, 0.25, 0.1589], ["Li", "4c", 0.141, 0.25, 0.58], ["O", "4c", 0.254, 0.25, 0.9006]], "relaxed_in": "r²SCAN", "starting_structure": "a calculated one from the Materials Cloud three-dimensional crystals database, as copied in the data set Massive Atomic Diversity"}, "ground_state": {"method": "r²SCAN", "program": "dft", "energy_above_hull_meV_per_atom": 89, "magnetic_order": "none"}, "notes_on_the_results": {"notes": ["ε∞ is 2.87 and ε₀ is 13.1, and 1/ε∞ − 1/ε₀, as a mean over directions, is 0.272. The longitudinal polar modes that screen most lie between 57 and 92 meV.", "Electrons, at Γ: the conductivity mass is 0.83, and α uses ⟨√m⟩² = 0.81. Summed over the polar modes, α is 3.23, and with a mean phonon of 81 meV the length √(ħ/2mω) is 7.6 Å. The polaron is bound by 272 meV, and its mass is 1.7.", "Holes, at Γ: the conductivity mass is 2.3, and α uses ⟨√m⟩² = 2.8. Summed over the polar modes, α is 5.92, and with a mean phonon of 81 meV the length √(ħ/2mω) is 4.1 Å. The polaron is bound by 533 meV, and its mass is 22. With the band's anisotropy, the coupling adds to the polaron's mass, to first order, as α = 7.69 would in a round band. By direction and band, the masses run from about 0.83 to 11 or more, so one mass stands for them only roughly. The polaron's binding and mass are unsure, since so strongly coupled a carrier may well trap itself and hop, which a large polaron's model doesn't describe. None of these numbers for the holes counts as a value, since in r²SCAN another valley, or a flat stretch of the band, lies within 0.05 eV of their edge, and the model leaves that out.", "Each band within 0.12 eV of an edge is calculated out to 0.4 Å⁻¹ from it, and interpolated smoothly between the calculated directions. The conductivity mass is from the carriers' mean squared speed in those bands, by Boltzmann's weights. Their kT is set to two fifths of the phonons' energy, so that a parabolic band's current would be carried at that energy.", "For the coupling and the range of masses, a band is taken as a parabola in each direction, which understates α and the polaron's mass where it flattens further out. Where it doesn't reach the phonons' energy, the parabola is fitted where it comes nearest to that, and is rough. In the coupling, a split-off band counts by its Boltzmann factor at 300 K, or is left out if it's over 0.04 eV away and flat in some direction. A polaron's mass is the conductivity mass times the factor that Feynman's whole solution gives for the ellipsoid that best fits its band.", "The remaining notes are on the crystal's structure and ground state.", "The crystal lies 89 meV per atom above another structure of this formula, a measured one (COD 4121514) in space group Fm-3m."]}, "run_times": {"this_property": ["r²SCAN DFPT Γ-point phonons, permittivity and Born charges with their ground state (12 atoms, 108 k-points): 71 s on 16 vCPUs (Intel Xeon).", "r²SCAN single point with band energies (12 atoms, 108 k-points, bands at 56 k-points): 7 s on 4 vCPUs (AMD EPYC).", "Together these used 19 vCPU-minutes."]}}